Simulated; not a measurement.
{"formula": "AgSc5S8", "space_group": "F-43m", "property": "refractive index and optical absorption", "method": {"name": "r²SCAN by independent particles, moved to HSE06's gap, without excitons, local fields, phonons or spin–orbit coupling", "program": "dft", "known_error": "In our tests on 54 crystals with direct gaps over 1.2 eV, it missed the refractive index measured below the gap by 3% on average, while Abbe numbers were about a quarter too high, and absorption near the edge was often only half the measured."}, "notes": ["The onsets share the error of HSE06's gap. In our tests on 80 compounds of Cu or Ag, HSE06 missed the measured gap by 0.35 eV on average, and was usually too narrow.", "The remaining notes are on the crystal's structure and ground state.", "r²SCAN puts Cu's and Ag's filled d levels too high, so such a compound's gap is typically 0.6 to 1.1 eV too narrow, and can close."], "caution": "Some of these results are doubtful; see the notes after them.", "values": {"refractive_index_at_long_wavelengths": 2.52, "electronic_permittivity": 6.34, "refractive_index_at_589_nm": 2.73, "abbe_number": null, "onset_of_direct_absorption_at_1_per_μm_eV": 2.66, "onset_above_band_gap_eV": 0.25, "onset_of_direct_absorption_at_10_per_μm_eV": 3.41, "direct_absorption_at_589_nm_per_μm": 0, "efficiency_of_an_ideal_solar_cell_0.5_μm_thick_by_direct_absorption_percent": 8.4}, "structure": {"cell": {"a": 10.731}, "sites": [["Ag", "4a", 0, 0, 0], ["Sc", "4c", 0.25, 0.25, 0.25], ["Sc", "16e", 0.6299, 0.6299, 0.6299], ["S", "16e", 0.3828, 0.3828, 0.3828], ["S", "16e", 0.8654, 0.8654, 0.8654]], "relaxed_in": "r²SCAN", "starting_structure": "a calculated one from the Alexandria database"}, "ground_state": {"method": "r²SCAN", "program": "dft", "energy_above_hull_meV_per_atom": 31, "magnetic_order": "none"}, "notes_on_the_results": {"notes": ["Every transition is moved up by 0.71 eV, which makes the least direct gap 2.41 eV, as in HSE06. That is also its band gap.", "The transition across r²SCAN's least direct gap, at Γ, is forbidden or nearly so: its Kane energy 2|p|²/m is under 0.01 eV. The first transition at that point whose mean Kane energy is 1 eV or more lies 1.04 eV higher.", "Up to 9 eV, the mean ε₂, smoothed, has peaks of 11 at 3.8 eV and 8.2 at 5.5 eV.", "The index rises by 0.2184 from 656 to 486 nm, for an Abbe number of 7.9, which doesn't count, since the crystal absorbs at or near those wavelengths.", "Sunlight (AM1.5G) offers 7.4 mA/cm² above the band gap of 2.41 eV, of which a film 500 nm thick on a mirror, with no reflection at its front, absorbs 4.4. With only the radiative loss of a perfect absorber with that gap, a film's efficiency would be 8.4%."]}, "run_times": {"this_property": ["HSE06 single point with band energies (14 atoms, 3×3×3 k-mesh, bands at 3 k-points): 29 s on 16 vCPUs (AMD EPYC).", "r²SCAN single point with independent-particle optics, 2 runs (14 atoms, 4×4×4 k-mesh): 16 s (1 k-point for the optics, 49 empty bands) and 2.9 min (84 empty bands) on 4 vCPUs (AMD EPYC).", "Together these used 20 vCPU-minutes."]}}